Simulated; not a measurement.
{"formula": "Rb4TeI7", "space_group": "C2/m", "property": "relaxed structure and formation energy", "method": {"name": "r²SCAN+rVV10", "program": "dft"}, "notes": ["A learned potential took the relaxation's first steps, and DFT finished it. No distortion of lower symmetry was looked for, except any that an order of spins or orbitals brings, so the crystal may be unstable against one.", "The values with spin–orbit coupling rest on a further run, with no atom moved and the spins started along c. All the others leave it out.", "The hull is built from a list of measured and predicted phases of these elements, in the same method. Most of those were relaxed by a learned potential and then loosely by DFT, which in a few left the potential's cell as it was.", "The states at the Fermi level are averaged over about 0.1 eV.", "A label such as Rb1 counts that element's sites, in the structure's order.", "The formation energy is relative to bcc Rb, trigonal Te and solid I₂.", "Our list of phases has no other structure of this formula, so none was compared.", "Without a U, r²SCAN+rVV10 can turn an insulating oxide or halide with moments into a metal.", "r²SCAN+rVV10 can give a metal moments that are too large, or that the real one lacks, and can choose the wrong order."], "caution": "Some of these results are doubtful; see the notes after them.", "values": {"formation_energy_eV_per_atom": -1.106, "energy_above_hull_meV_per_atom": 104, "cohesive_energy_eV_per_atom": 2.44, "band_gap_eV": 0.0, "states_at_fermi_level_per_eV_per_atom": 0.2, "unenhanced_sommerfeld_coefficient_mJ_per_K2_per_mol_of_atoms": 0.46, "density_g_per_cm3": 3.91, "volume_Å3_per_atom": 48.01, "magnetic_order": "antiferromagnetic", "kind_of_order_is_decided_in_this_method": false, "net_moment_μB_per_formula_unit": 0.0, "formation_energy_with_spin_orbit_eV_per_atom": -1.097, "band_gap_with_spin_orbit_eV": 0.0, "states_at_fermi_level_with_spin_orbit_per_eV_per_atom": 0.2, "dimensions_of_bonding": 3, "is_polar": false, "nearest_neighbours_Å": {"Te–I": 2.96, "I–I": 3.08, "Rb–I": 3.51}, "neighbours": {"Rb1": "8 I at 3.62 to 4.34 Å [distorted RbI₈ cube]", "Rb2": "8 I (6 at 3.51 to 3.73 and 2 at 4.46 Å)", "Te": "4 I (2 at 2.96 and 2 at 3.05 Å) [TeI₄ square]", "I1": "2 Te at 3.05 Å (180° apart) and 4 Rb (2 at 3.73 and 2 at 3.80 Å)", "I2": "1 Te at 2.96 Å and 5 Rb (2 at 3.67, 2 at 3.99 and 1 at 4.34 Å)", "I3": "2 I at 3.08 Å (164° apart) and 4 Rb (1 at 3.64, 1 at 3.98 and 2 at 4.46 Å)", "I4": "5 Rb at 3.51 to 3.73 Å"}, "shortest_distances_of_other_pairs_Å": {"Rb–Te": 4.82}, "lowest_mixture_of_other_formulas": [{"formula": "Rb2TeI6", "space_group": "P4/mnc", "share_of_atoms": 0.562, "formation_energy_eV_per_atom": -0.886, "structure_is_from": "the Materials Project"}, {"formula": "RbI", "space_group": "Fm-3m", "share_of_atoms": 0.417, "formation_energy_eV_per_atom": -1.71, "structure_is_from": "the Materials Project"}, {"formula": "Te", "share_of_atoms": 0.021}], "energy_above_that_mixture_meV_per_atom": 104}, "structure": {"cell": {"a": 18.495, "b": 6.105, "c": 11.962, "beta": 121.45}, "sites": [["Rb", "4i", 0.2836, 0, 0.6855], ["Rb", "4i", 0.4536, 0, 0.2679], ["Te", "2a", 0, 0, 0], ["I", "2b", 0, 0.5, 0], ["I", "4i", 0.069, 0, 0.2857], ["I", "4i", 0.2407, 0, 0.979], ["I", "4i", 0.3395, 0, 0.4274]], "relaxed_in": "r²SCAN+rVV10", "before_relaxation": {"source": "a calculated one from the Alexandria database", "space_group": "C2/m", "cell": {"a": 19.246, "b": 6.131, "c": 12.463, "beta": 120.44}, "sites": [["Rb", "4i", 0.2819, 0, 0.6841], ["Rb", "4i", 0.452, 0, 0.2701], ["Te", "2a", 0, 0, 0], ["I", "2b", 0, 0.5, 0], ["I", "4i", 0.0667, 0, 0.2742], ["I", "4i", 0.2466, 0, 0.982], ["I", "4i", 0.3443, 0, 0.4375]]}}, "notes_on_the_results": {"notes": ["Through its 4 I, Te shares corners with 2 Te (Te–I–Te 180°). That count leaves out Rb.", "The magnetic order is undecided, since the lowest states are too close to rank with confidence."], "on_the_method": {"known_error": "On compounds with a large volume per atom in our tests, it missed measured formation enthalpies by 0.06 eV per atom and volumes by 1.7% on average. Its competing phases and elements may have used any of our builds. Put on one zero, their energies agreed within 0.13 meV per atom in nine of ten, but about one magnetic run in fifty ended in another state."}}, "run_times": {"relaxation_and_ground_state": ["The learned potential PET-MAD, first guess at the structure, which DFT may not use (12 atoms): 10 s on 4 vCPUs (AMD EPYC).", "r²SCAN+rVV10 single point, 12 runs (spin-polarised): from 6 s (12 atoms, 36 k-points, light settings) to 26 s (48 atoms, 15 k-points, light settings) on 16 vCPUs, summing to 2.4 min.", "r²SCAN+rVV10 single point (12 atoms, 36 k-points, light settings): 7 s on 4 vCPUs (AMD EPYC).", "r²SCAN+rVV10 relaxation, 8 runs: from 19 s (12 atoms, 192 k-points, 5 steps) to 4.4 min (48 atoms, 48 k-points, spin-polarised, 5 steps) on 16 vCPUs, summing to 13 min.", "r²SCAN+rVV10 single point with band energies (48 atoms, 48 k-points, bands at 60 k-points, spin-polarised): 7.3 min on 16 vCPUs (Intel Xeon).", "r²SCAN+rVV10 single point with density of states (48 atoms, 15 k-points, 120-point k-mesh for the density of states, spin-polarised): 2.3 min on 16 vCPUs (Intel Xeon).", "r²SCAN+rVV10+SOC single point with density of states (48 atoms, 15 k-points, 120-point k-mesh for the density of states): 19 min on 16 vCPUs (Intel Xeon).", "Together these used 12 vCPU-hours."]}}